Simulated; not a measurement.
{"formula": "YSbO4", "space_group": "P-1", "property": "electronic permittivity and Born charges", "method": {"name": "HSE06 perturbation theory, with the ions held, on the structure from r²SCAN", "program": "dft", "known_error": "In our tests of HSE06 on 19 crystals without moments, the electronic permittivity was typically 2% from the measured one, and at worst 35% too low."}, "notes": ["The indices and the reflectance, at normal incidence, hold well below the gap and above the vibrations, and the polarisability is by Clausius and Mossotti's relation. A single permittivity is a mean over directions, and the single index and the reflectance follow from the mean electronic permittivity. The principal indices are listed lowest first, and the birefringence is their spread.", "Tensors have x along a and y in the plane of a and b, and a Born tensor is that of the atom at its site's listed position, with a row for each direction of the field. An element's sites are numbered in the structure's order.", "The structure's stability wasn't tested in HSE06.", "The values leave out spin–orbit coupling.", "The remaining notes are on the crystal's structure and ground state.", "The gap in r²SCAN is typically 20 to 30% too narrow, by our tests."], "caution": "Some of these results are doubtful; see the notes after them.", "values": {"electronic_permittivity": 3.83, "refractive_index": 1.96, "principal_refractive_indices": [1.929, 1.965, 1.979], "birefringence": 0.049, "reflectance_below_the_gap": 0.105, "electronic_polarisability_Å3_per_formula_unit": 8.69, "electronic_permittivity_tensor": [[3.91, 0, -0.01], [0, 3.82, -0.06], [-0.01, -0.06, 3.76]], "born_charges_e": [{"site": "Y1", "mean": 3.85, "tensor": [[4.04, 0.06, -0.03], [-0.01, 3.86, 0.01], [-0.25, -0.05, 3.65]]}, {"site": "Y2", "mean": 3.86, "tensor": [[4.08, -0.07, -0.05], [0, 3.8, 0.07], [0.14, 0.06, 3.69]]}, {"site": "Sb1", "mean": 5.01, "tensor": [[5.06, 0.18, 0.32], [-0.56, 5.13, -0.09], [-0.09, -0.13, 4.83]]}, {"site": "Sb2", "mean": 4.95, "tensor": [[4.99, -0.16, -0.28], [0.57, 5.09, -0.16], [0.14, -0.13, 4.76]]}, {"site": "O1", "mean": -2.24, "tensor": [[-2.45, 0.29, -0.31], [0.31, -2.33, 0.18], [-0.29, 0.17, -1.93]]}, {"site": "O2", "mean": -2.31, "tensor": [[-2.25, -0.24, -0.04], [-0.23, -1.93, -0.06], [-0.03, 0.05, -2.76]]}, {"site": "O3", "mean": -2.1, "tensor": [[-2.35, -0.28, 0.6], [-0.23, -1.48, -0.08], [0.74, -0.05, -2.46]]}, {"site": "O4", "mean": -2.2, "tensor": [[-2.01, 0.08, -0.34], [-0.05, -3.12, 0.08], [-0.31, 0.02, -1.48]]}, {"site": "O5", "mean": -2.18, "tensor": [[-1.93, -0.08, 0.35], [0.04, -3.09, 0.07], [0.34, -0.04, -1.52]]}, {"site": "O6", "mean": -2.14, "tensor": [[-2.39, 0.3, -0.56], [0.27, -1.49, -0.13], [-0.68, -0.11, -2.53]]}, {"site": "O7", "mean": -2.22, "tensor": [[-2.47, -0.33, 0.42], [-0.36, -2.49, 0.11], [0.4, 0.11, -1.71]]}, {"site": "O8", "mean": -2.27, "tensor": [[-2.33, 0.26, -0.07], [0.25, -1.95, 0.01], [-0.11, 0.11, -2.54]]}]}, "structure": {"cell": {"a": 5.35, "b": 7.482, "c": 7.589, "alpha": 81.04, "beta": 88.25, "gamma": 89.72}, "sites": [["Y", "2i", 0.2149, 0.3926, 0.3435], ["Y", "2i", 0.2655, 0.8885, 0.3651], ["Sb", "2i", 0.2379, 0.3047, 0.8364], ["Sb", "2i", 0.2749, 0.8072, 0.8364], ["O", "2i", 0.0078, 0.8807, 0.6703], ["O", "2i", 0.0382, 0.3261, 0.6152], ["O", "2i", 0.0876, 0.8082, 0.0641], ["O", "2i", 0.1304, 0.5605, 0.8316], ["O", "2i", 0.3862, 0.0596, 0.8284], ["O", "2i", 0.4028, 0.3044, 0.0668], ["O", "2i", 0.4722, 0.6225, 0.3153], ["O", "2i", 0.4901, 0.8241, 0.613]], "relaxed_in": "r²SCAN", "starting_structure": "a calculated one from the Materials Project"}, "ground_state": {"method": "r²SCAN", "program": "dft", "energy_above_hull_meV_per_atom": 0, "magnetic_order": "none"}, "notes_on_the_results": {"notes": ["Those differ slightly, which adds to the error of any difference between the runs, and can by itself fail a check.", "The field's k-mesh was a little too coarse. So HSE06's response is corrected by two thirds of the change that r²SCAN shows from that mesh to a converged one, since HSE06's electronic permittivity changed by about that share in our tests. Uncorrected, the mean electronic permittivity is 3.79."]}, "run_times": {"this_property": ["HSE06 single point (24 atoms, 8 k-points): 19 s on 16 vCPUs (Intel Xeon).", "HSE06 DFPT permittivity and Born charges with their ground state (24 atoms, 8 k-points): 4.9 min on 16 vCPUs (AMD EPYC).", "r²SCAN DFPT permittivity and Born charges with their ground state (24 atoms, 8 k-points): 30 s on 16 vCPUs (AMD EPYC).", "r²SCAN DFPT permittivity and Born charges with their ground state (24 atoms, 36 k-points, further k-points of its own for the field's response): 16 s on 16 vCPUs (AMD EPYC).", "Together these used 96 vCPU-minutes."]}}